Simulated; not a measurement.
{"material": "amorphous SiO₂/largely crystalline HfO₂ with an oxide layer of 50% Ca and 50% Sr", "family": "dipole layers between amorphous silica and largely crystalline hafnia", "design": {"dopant": "Sr", "codopant": "Ca", "share": 50}, "added_cations_1e14_per_cm2": {"Ca": 3.63, "Sr": 3.63}, "method": "Learned potentials made this structure. NEP89 quenched the two films, and PET-MAD relaxed them, and then, with every mass set to 25 u, melted the middle of the stack at 5000 K, held it at 3200 K for 4.5 ps, cooled it to 1400 K in 9 ps and then to 100 K, and relaxed it. r²SCAN at 500 eV (PAW, Γ point, dipole correction) then relaxed it for up to 12 steps, towards 0.12 eV/Å. Atoms tagged 0 stayed where the potentials put them, and those tagged 2 moved as one body. The undoped stacks' and crystalline oxides' values were calculated beforehand in the DFT code, with the same PAW files. A threshold shift is the vacuum step of a blank, which is the same stack with a layer of HfO₂, less this stack's.", "check_against_measurements": "This method missed its check: for six elements, differences between mean shifts were 0.32 V off, where 0.25 was allowed and predicting no change gives 0.44. That supports a large change's direction, and not its size. The other quantities are unchecked. No measured shift was compared for Ca. Measured with Sr alone, in other stacks: the most negative of five caps of unknown dose (Kirsch et al., Applied Physics Letters, 2008), whose shifts were 0.25 to 0.6 V in size (Sivasubramani et al., VLSI Symposium 2007).", "limits": "There is no silicon channel, gate metal or fixed charge, and the layer was put at the interface by hand. The potentials have no explicit long-range electrostatics. PET-MAD's energies favour large dipoles more than r²SCAN's do, so it probably exaggerates differences between layers. The slab's free faces can set its gap. The melt's height is fixed by an assumed volume for each oxide, which the added thickness mostly repeats.", "note": "This is one small glass. Its step scatters from glass to glass by 0.6 to 1.2 V, depending on the layer, so only the mean of many is a prediction. A state's shares are as the DFT code divides it among the atoms, and another division would give other shares.", "zero_of_the_shifts": "The blank only adds HfO₂ to HfO₂, which should shift nothing, yet its vacuum step lies 0.26 ± 0.05 V from that of the stack with no layer, for an unknown cause. So the zero of these shifts is unsure by about that much, and those from the blank were mostly more negative than the measured ones.", "threshold_shift_of_all_cells_V": {"mean": -1.178, "standard_error": 0.075, "cells": 127, "mean_from_the_stack_with_no_layer": -0.917}, "r2SCAN": {"vacuum_step_hafnia_less_silica_eV": -0.302, "slab_gap_eV": 4.266, "highest_filled_state_shares": {"Si": 0.0, "O": 0.95, "Hf": 0.04, "Ca": 0.0, "Sr": 0.0}, "lowest_empty_state_shares": {"Si": 0.15, "O": 0.65, "Hf": 0.11, "Ca": 0.03, "Sr": 0.06}, "threshold_shift_V": -1.79, "largest_force_left_eV_per_angstrom": 0.067, "dopants": {"Ca": {"effective_coordination_number": 5.24, "oxygen_bond_angstrom": 2.354, "share_of_its_oxygens_on_Si": 0.19, "share_of_its_oxygens_on_Hf": 0.94}, "Sr": {"effective_coordination_number": 5.37, "oxygen_bond_angstrom": 2.531, "share_of_its_oxygens_on_Si": 0.5, "share_of_its_oxygens_on_Hf": 0.65}}, "Si_O_Si_bridges": 44, "oxygens_on_one_Si": 8, "O_O_bonds": 0}, "structure_from_the_learned_potentials": {"cell_angstrom": [10.5, 10.5, 29.0], "elements": "Si O Si Si Si O O O O Si O O Si O O O O O Si O O Si O O Si Si O Si O Si O O O O Si O O Si O Si O O O Si Si O Si Si Si O Si O O O Si O O O O O O O O Si O O O O O Si O O O Hf Hf Hf Hf Hf Hf O Hf O Hf O O O O O Hf Hf O O O O Hf O O O Hf O O O O O Hf O O O O Hf Hf Hf Hf O O O O O O O O Hf O Hf O O O Hf O O O O Hf O O O O Hf O Hf O O Hf O Ca Ca Sr O Ca O Sr O O O O O Sr Ca O Sr", "tags": "1111011000111011111000110010011000100100011110010011110001100100001101111212212111112121222112222111121212112122121122111121122111221122222212221111111111111111", "positions_angstrom": [[8.632, 8.706, 12.105], [6.308, 7.891, 10.069], [5.8, 7.707, 11.608], [2.126, 6.992, 9.546], [8.864, 7.868, 6.487], [9.17, 2.409, 12.639], [1.197, 5.698, 9.865], [5.533, 2.681, 6.824], [7.373, 4.471, 6.184], [2.384, 2.802, 9.04], [0.862, 6.964, 14.952], [9.483, 4.236, 10.429], [5.749, 4.561, 11.7], [10.433, 10.126, 8.715], [5.158, 0.658, 10.89], [8.826, 1.273, 9.993], [9.639, 8.086, 13.205], [3.244, 1.742, 9.845], [7.802, 7.472, 9.512], [9.747, 3.645, 5.535], [7.304, 3.575, 8.628], [9.928, 2.061, 5.916], [5.538, 6.163, 12.176], [8.847, 8.145, 10.587], [4.35, 5.27, 8.944], [6.373, 3.944, 7.335], [4.464, 8.496, 11.995], [0.784, 9.171, 7.703], [3.167, 4.187, 8.825], [0.602, 4.387, 10.699], [8.502, 4.436, 14.586], [6.188, 0.344, 5.806], [8.029, 0.079, 7.651], [1.421, 7.861, 8.389], [8.016, 3.31, 13.505], [2.064, 2.247, 7.576], [4.922, 0.519, 8.158], [5.376, 1.607, 12.212], [10.311, 8.581, 6.566], [8.949, 4.845, 6.317], [3.718, 6.763, 9.024], [10.204, 9.211, 15.709], [7.08, 8.258, 12.521], [8.526, 4.551, 9.177], [4.219, 0.486, 9.61], [1.906, 10.106, 7.02], [2.13, 1.106, 6.443], [8.5, 1.29, 11.603], [5.07, 1.144, 6.658], [5.334, 5.141, 7.676], [3.047, 9.109, 11.358], [2.275, 10.084, 12.295], [7.196, 4.25, 12.366], [7.773, 5.886, 9.67], [7.746, 10.481, 6.045], [3.649, 1.097, 5.86], [9.071, 6.394, 5.812], [5.295, 4.792, 10.173], [4.87, 3.226, 12.112], [9.815, 1.931, 7.544], [0.899, 1.515, 5.445], [2.219, 7.702, 11.023], [9.45, 4.824, 7.874], [9.256, 0.728, 8.483], [8.181, 7.773, 7.972], [7.981, 8.925, 5.605], [1.129, 4.37, 12.196], [4.682, 1.04, 13.511], [8.751, 1.072, 5.328], [10.038, 7.864, 14.79], [3.403, 9.612, 9.83], [1.08, 3.036, 9.917], [5.658, 9.378, 19.12], [7.109, 9.195, 23.243], [5.269, 7.86, 17.832], [8.859, 6.611, 22.144], [5.357, 1.359, 22.141], [3.716, 5.336, 19.512], [5.357, 6.608, 22.145], [8.78, 7.146, 15.526], [7.046, 5.516, 19.495], [6.848, 1.793, 17.99], [7.21, 3.491, 16.363], [8.852, 6.206, 20.108], [1.856, 10.49, 23.612], [4.189, 5.987, 14.689], [0.112, 5.202, 21.665], [1.969, 6.323, 19.977], [0.108, 9.197, 23.244], [1.857, 6.609, 22.148], [0.104, 10.451, 21.66], [9.162, 2.654, 16.468], [5.464, 4.138, 19.645], [3.606, 10.446, 21.657], [0.108, 3.945, 23.246], [7.109, 2.472, 21.854], [1.855, 2.796, 23.669], [5.252, 6.651, 19.904], [8.464, 8.3, 17.261], [5.141, 2.912, 16.454], [8.887, 9.257, 19.136], [8.859, 8.046, 23.671], [3.35, 3.825, 18.272], [5.357, 10.487, 23.614], [7.236, 0.171, 19.266], [0.109, 7.728, 21.854], [7.882, 4.311, 18.199], [0.406, 4.348, 18.22], [8.856, 10.488, 23.618], [3.466, 10.236, 19.332], [8.859, 1.36, 22.143], [3.608, 9.195, 23.242], [0.166, 10.281, 19.604], [1.858, 8.049, 23.672], [5.331, 1.177, 20.033], [10.291, 7.182, 17.802], [7.11, 10.445, 21.658], [3.607, 7.721, 21.856], [6.294, 8.437, 16.249], [0.97, 1.36, 15.273], [7.208, 7.103, 18.249], [4.984, 2.504, 18.528], [0.107, 2.479, 21.851], [4.043, 4.8, 16.201], [8.054, 10.283, 16.98], [7.109, 7.722, 21.854], [8.855, 5.237, 23.615], [9.832, 0.796, 16.139], [8.872, 1.169, 20.071], [1.683, 9.107, 19.173], [5.358, 2.795, 23.668], [3.604, 5.194, 21.662], [0.137, 5.938, 19.279], [3.688, 9.062, 17.573], [7.105, 5.196, 21.66], [3.607, 2.472, 21.854], [5.356, 5.237, 23.618], [3.606, 3.944, 23.245], [8.859, 2.796, 23.671], [1.855, 1.361, 22.14], [6.176, 5.178, 16.338], [5.358, 8.046, 23.668], [7.108, 3.943, 23.243], [1.858, 5.238, 23.624], [1.874, 2.454, 17.199], [1.791, 8.065, 17.064], [2.114, 1.786, 13.238], [1.854, 1.03, 20.048], [10.449, 4.858, 15.871], [6.986, 1.636, 12.001], [2.37, 6.158, 13.248], [3.8, 6.322, 17.642], [0.159, 0.903, 17.911], [7.146, 2.367, 14.539], [2.216, 4.157, 15.635], [3.619, 1.126, 17.943], [6.602, 6.596, 14.558], [9.393, 2.804, 18.718], [8.853, 10.3, 12.15], [5.699, 0.424, 15.673]]}, "structure_after_r2SCAN": {"cell_angstrom": [10.5, 10.5, 29.0], "elements": "Si O Si Si Si O O O O Si O O Si O O O O O Si O O Si O O Si Si O Si O Si O O O O Si O O Si O Si O O O Si Si O Si Si Si O Si O O O Si O O O O O O O O Si O O O O O Si O O O Hf Hf Hf Hf Hf Hf O Hf O Hf O O O O O Hf Hf O O O O Hf O O O Hf O O O O O Hf O O O O Hf Hf Hf Hf O O O O O O O O Hf O Hf O O O Hf O O O O Hf O O O O Hf O Hf O O Hf O Ca Ca Sr O Ca O Sr O O O O O Sr Ca O Sr", "tags": "1111011000111011111000110010011000100100011110010011110001100100001101111212212111112121222112222111121212112122121122111121122111221122222212221111111111111111", "positions_angstrom": [[8.711, 8.74, 12.009], [6.309, 7.951, 10.013], [5.859, 7.769, 11.571], [2.134, 7.0, 9.544], [8.864, 7.868, 6.487], [9.309, 2.444, 12.505], [1.206, 5.706, 9.837], [5.533, 2.681, 6.824], [7.373, 4.471, 6.184], [2.384, 2.802, 9.04], [1.231, 7.219, 14.682], [9.502, 4.277, 10.415], [5.851, 4.6, 11.651], [10.433, 10.126, 8.715], [5.223, 0.727, 10.844], [8.842, 1.292, 9.956], [9.72, 7.999, 13.011], [3.228, 1.73, 9.856], [7.791, 7.485, 9.491], [9.747, 3.645, 5.535], [7.304, 3.575, 8.628], [9.928, 2.061, 5.916], [5.72, 6.207, 12.074], [8.869, 8.196, 10.486], [4.35, 5.27, 8.944], [6.373, 3.944, 7.335], [4.491, 8.486, 11.976], [0.784, 9.171, 7.703], [3.167, 4.187, 8.825], [0.618, 4.409, 10.683], [8.66, 4.552, 14.367], [6.188, 0.344, 5.806], [8.029, 0.079, 7.651], [1.421, 7.861, 8.389], [8.18, 3.37, 13.358], [2.064, 2.247, 7.576], [4.922, 0.519, 8.158], [5.48, 1.643, 12.183], [10.311, 8.581, 6.566], [8.949, 4.845, 6.317], [3.718, 6.763, 9.024], [10.228, 9.378, 15.322], [7.144, 8.372, 12.437], [8.524, 4.566, 9.178], [4.24, 0.497, 9.615], [1.906, 10.106, 7.02], [2.13, 1.106, 6.443], [8.591, 1.295, 11.567], [5.07, 1.144, 6.658], [5.334, 5.141, 7.676], [3.078, 9.107, 11.343], [2.32, 10.126, 12.232], [7.327, 4.249, 12.203], [7.756, 5.898, 9.668], [7.746, 10.481, 6.045], [3.649, 1.097, 5.86], [9.071, 6.394, 5.812], [5.275, 4.78, 10.162], [4.988, 3.268, 12.12], [9.815, 1.931, 7.544], [0.899, 1.515, 5.445], [2.242, 7.706, 11.013], [9.45, 4.824, 7.874], [9.256, 0.728, 8.483], [8.181, 7.773, 7.972], [7.981, 8.925, 5.605], [1.185, 4.385, 12.162], [4.763, 1.066, 13.456], [8.751, 1.072, 5.328], [10.301, 7.936, 14.557], [3.462, 9.607, 9.82], [1.082, 3.04, 9.917], [6.024, 9.531, 18.759], [7.483, 9.351, 22.879], [5.672, 7.951, 17.514], [9.233, 6.767, 21.78], [5.731, 1.515, 21.778], [4.057, 5.505, 19.189], [5.731, 6.764, 21.782], [9.223, 7.069, 15.414], [7.418, 5.65, 19.143], [7.15, 2.037, 17.688], [7.49, 3.602, 16.206], [9.22, 6.347, 19.762], [2.23, 10.646, 23.249], [4.616, 6.058, 14.452], [0.486, 5.358, 21.301], [2.332, 6.504, 19.639], [0.482, 9.354, 22.88], [2.231, 6.765, 21.785], [0.478, 10.607, 21.296], [9.481, 2.817, 16.187], [5.806, 4.299, 19.316], [3.98, 10.602, 21.294], [0.482, 4.101, 22.882], [7.483, 2.628, 21.49], [2.229, 2.952, 23.306], [5.603, 6.809, 19.523], [8.852, 8.471, 17.017], [5.401, 3.078, 16.165], [9.289, 9.391, 18.877], [9.233, 8.202, 23.307], [3.641, 3.972, 17.984], [5.731, 10.644, 23.251], [7.632, 0.33, 18.912], [0.483, 7.884, 21.49], [8.344, 4.45, 17.924], [0.789, 4.555, 17.851], [9.23, 10.644, 23.255], [3.884, 10.379, 18.977], [9.233, 1.516, 21.78], [3.982, 9.351, 22.878], [0.582, 10.403, 19.255], [2.232, 8.205, 23.309], [5.65, 1.311, 19.68], [10.72, 7.45, 17.557], [7.484, 10.601, 21.294], [3.981, 7.877, 21.493], [6.768, 8.532, 15.962], [1.215, 1.496, 14.989], [7.616, 7.289, 18.0], [5.277, 2.675, 18.251], [0.481, 2.635, 21.487], [4.352, 4.915, 15.967], [8.344, 10.486, 16.872], [7.483, 7.878, 21.491], [9.229, 5.393, 23.252], [10.078, 0.953, 15.839], [9.252, 1.328, 19.706], [2.14, 9.268, 18.809], [5.732, 2.952, 23.304], [3.978, 5.35, 21.298], [0.503, 6.114, 18.954], [4.162, 9.231, 17.122], [7.479, 5.352, 21.296], [3.981, 2.628, 21.491], [5.73, 5.393, 23.254], [3.98, 4.1, 22.882], [9.233, 2.952, 23.308], [2.229, 1.517, 21.776], [6.454, 5.353, 16.348], [5.732, 8.203, 23.305], [7.482, 4.099, 22.88], [2.232, 5.394, 23.261], [2.212, 2.556, 16.851], [2.294, 8.098, 16.782], [2.264, 1.901, 12.961], [2.233, 1.198, 19.675], [10.679, 4.978, 15.606], [7.082, 1.616, 11.964], [2.66, 6.049, 13.176], [4.063, 6.51, 17.329], [0.504, 1.027, 17.565], [7.379, 2.422, 14.411], [2.52, 4.349, 15.285], [3.977, 1.255, 17.567], [7.029, 6.61, 14.406], [9.857, 2.974, 18.437], [8.985, 10.321, 12.119], [5.768, 0.45, 15.598]]}, "run_times": ["melt and quench of 2 cells with the learned potential PET-MAD, 64 runs (160 atoms): 1,929 to 5,325 s each on 4 vCPUs (AMD EPYC, Intel Xeon).", "r²SCAN relaxation, 127 runs (160 atoms): 106 to 887 s each on 16 vCPUs (AMD EPYC, Intel Xeon).", "HSE06 single point, 4 runs (160 atoms): 398 to 723 s each on 16 vCPUs (AMD EPYC, Intel Xeon)."]}